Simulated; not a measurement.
{"formula": "Mn3VO6", "space_group": "Cmc2_1", "property": "effective masses", "method": {"name": "r²SCAN+U without spin–orbit coupling or phonons, as the bare bands' conductivity masses, averaged over each edge's carriers at 300 K", "program": "The DFT code and BoltzTraP2 26.3.1"}, "notes": ["A carrier's mass is the harmonic mean over directions.", "The distance to the next band is the least at one k-point, among the states within 0.1 eV of the edge.", "The moments are held in their order, which a real crystal may have lost at 300 K. Another order, even of nearly the same energy, can halve or double a heavy mass.", "Values are capped at 50 mₑ. A heavier mass is only rough, and the interpolation's noise can make it far too light.", "These masses can depend strongly on the U, and with the same U two codes differed by a quarter in one of our tests. Real carriers in such a crystal may hop as small polarons, which are left out.", "Coordinates of k are in the reciprocal axes of the conventional cell.", "The remaining notes are on the crystal's structure and ground state.", "In our tests on oxides, the gap in r²SCAN with a U missed measured ones by 0.5 eV on average, and was about as often too wide as too narrow.", "r²SCAN+U can choose the wrong magnetic order, or give one to a crystal that really has none."], "caution": "Some of these results are doubtful; see the notes after them.", "structure": {"cell": {"a": 8.539, "b": 10.098, "c": 5.384}, "sites": [["Mn", "4a", 0, 0.0455, 0], ["Mn", "8b", 0.2032, 0.3765, 0.0528], ["V", "4a", 0, 0.3324, 0.5713], ["O", "4a", 0, 0.263, 0.8683], ["O", "4a", 0, 0.4996, 0.1143], ["O", "8b", 0.1505, 0.0083, 0.2565], ["O", "8b", 0.163, 0.2826, 0.4129]], "relaxed_in": "r²SCAN+U (U = 1.7 eV on Mn and 1 eV on V)", "starting_structure": "a calculated one from the Alexandria database"}, "values": {"electron_mass_mₑ": 2.6, "electron_masses_by_direction_mₑ": {"along c": 0.93, "along a": 15, "along b": "over 50"}, "electron_density_of_states_mass_mₑ": 7.3, "effective_density_of_conduction_states_at_300_K_per_cm3": 5e+20, "conduction_bottom_at": "near k = (0.4, 0.1, 0.5)", "distance_to_the_next_conduction_band_of_its_spin_eV": 0.32, "hole_mass_mₑ": 3.9, "hole_masses_by_direction_mₑ": {"along b": 2.3, "along a": 3.8, "along c": 14}, "hole_density_of_states_mass_mₑ": 5.4, "effective_density_of_valence_states_at_300_K_per_cm3": 3.1e+20, "valence_top_at": "near k = (0, 1, 0.3)", "distance_to_the_next_valence_band_of_its_spin_eV": 0.26}, "ground_state": {"method": "r²SCAN+U", "program": "dft", "energy_above_hull_meV_per_atom": 44, "magnetic_order": "antiferromagnetic"}, "notes_on_the_results": {"notes": ["Electrons, whose edge lies at a point near k = (0.4, 0.1, 0.5): 0.93 mₑ along c, 15.3 along a and 140 along b, with a harmonic mean of 2.60. Their density-of-states mass, with all bands and valleys, is 7.34 mₑ. At the edge's own wavevector, the next band of its spin lies 0.47 eV higher. Among the states within 0.1 eV of the edge, that vertical distance falls to about 0.32 eV.", "The gap of these bands, 1.75 eV, is well under HSE06's, 2.97, but HSE06 can overstate the gaps of such compounds, so either may be the nearer."], "on_the_method": {"known_error": "We have no test on magnets or on bands as narrow as its holes', whose masses depend strongly on the functional and the U, and whose real carriers often hop as small polarons."}}, "run_times": {"this_property": ["r²SCAN+U single point with band energies, 6 runs (20 atoms, 180 k-points, spin-polarised): from 21 s (bands at 2 k-points) to 2.5 min (bands at 320 k-points) on 16 vCPUs (AMD EPYC), summing to 9.1 min.", "BoltzTraP2, band interpolation and Boltzmann transport (20 atoms, 8 bands, 587 irreducible k-points): 9 s on 4 vCPUs (AMD EPYC).", "Together these used 2.4 vCPU-hours."]}}